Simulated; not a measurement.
{"formula": "TeO3", "space_group": "R-3c", "property": "refractive index and optical absorption", "method": {"name": "r²SCAN by independent particles, moved to HSE06's gap, without excitons, local fields, phonons or spin–orbit coupling", "program": "dft", "known_error": "In our tests on 54 crystals with direct gaps over 1.2 eV, it missed the refractive index measured below the gap by 3% on average, while Abbe numbers were about a quarter too high, and absorption near the edge was often only half the measured."}, "notes": ["If p, d or f levels of Te form a band edge, spin–orbit coupling mixes them, which can brighten a weak or forbidden transition, though not one that parity forbids.", "The onsets share the error of HSE06's gap. In our tests on 150 semiconductors to which it gave 1 to 4 eV, HSE06 missed the measured gap by 0.3 eV on average, and was up to about 1 eV too narrow in ionic ones.", "The remaining notes are on the crystal's structure and ground state.", "The gap in r²SCAN is typically 20 to 30% too narrow, by our tests."], "values": {"refractive_index_at_long_wavelengths": 2.07, "electronic_permittivity": 4.28, "refractive_index_at_589_nm": 2.14, "refractive_index_at_589_nm_by_polarisation": {"across c": 2.13, "along c": 2.16}, "birefringence_at_long_wavelengths": 0.023, "birefringence_at_589_nm": 0.039, "abbe_number": 19, "onset_of_direct_absorption_at_1_per_μm_eV": 3.37, "onset_above_band_gap_eV": 0.43, "onset_of_direct_absorption_at_10_per_μm_eV": 4.01, "direct_absorption_at_589_nm_per_μm": 0, "efficiency_of_an_ideal_solar_cell_0.5_μm_thick_by_direct_absorption_percent": 2.1}, "structure": {"cell": {"a": 4.945, "c": 13.079}, "sites": [["Te", "6b", 0, 0, 0], ["O", "18e", 0.3644, 0, 0.25]], "relaxed_in": "r²SCAN", "starting_structure": "a measured one from the Crystallography Open Database"}, "measured": ["The measured optical gap is 3.1 eV, at an unstated temperature, by diffuse reflectance, taken here to be of the form with space group R-3c (assessed by Wang et al., arXiv:2610.18076, 2026).", "A measured optical gap includes the effect of vibrations, which usually narrow it, by as much as 1 eV in the widest gaps. The exciton's binding lowers it too, and only some calculations include that. It can lie above a calculated one where the gap is indirect or forbidden, or where it is read from a Tauc plot, which depends on the kind of transition that is assumed."], "ground_state": {"method": "r²SCAN", "program": "dft", "energy_above_hull_meV_per_atom": 0, "magnetic_order": "none"}, "notes_on_the_results": {"notes": ["Every transition is moved up by 0.97 eV, which makes the least direct gap 2.95 eV, as in HSE06. That is also its band gap, to within 0.02 eV.", "The transition across r²SCAN's least direct gap, at Γ, is forbidden or nearly so: its Kane energy 2|p|²/m is under 0.01 eV. The first transition at that point whose mean Kane energy is 1 eV or more lies 0.43 eV higher.", "Direct absorption that is under 1 per μm, but can still matter in a thick piece, begins at the least direct gap of 2.95 eV.", "The polarisations' onsets lie close together: their spread, from where one reaches 1 per μm to where all do, is 0.05 eV.", "Up to 10 eV, the mean ε₂, smoothed, has a peak of 3.7 at 5.7 eV.", "Sunlight (AM1.5G) offers 2.3 mA/cm² above the band gap of 2.93 eV, of which a film 500 nm thick on a mirror, with no reflection at its front, absorbs 0.9. With only the radiative loss of a perfect absorber with that gap, a film's efficiency would be 2.1%."]}, "run_times": {"this_property": ["HSE06 single point with band energies (8 atoms, 100 k-points, bands at 2 k-points): 10 s on 16 vCPUs (AMD EPYC).", "r²SCAN single point with independent-particle optics, 2 runs (8 atoms, 6×6×6 k-mesh): 3 s (1 k-point for the optics, 12 empty bands) and 2.0 min (22 empty bands) on 4 vCPUs (AMD EPYC).", "Together these used 11 vCPU-minutes."]}}